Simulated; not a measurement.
{"formula": "Sc4ZnGa3", "space_group": "Pmm2", "property": "plasma frequency and Fermi velocity", "method": {"name": "r²SCAN", "program": "The DFT code and BoltzTraP2 26.3.1", "known_error": "In our tests on 28 metals, its plasma frequencies missed the measured ones by 13% in the median and were mostly too high, most of all in the magnets Fe and FeSn, at 1.7 and 2.6 times the measured."}, "notes": ["BoltzTraP2 interpolated the bands from 1540 irreducible k-points. The sums over the Fermi surface are at 300 K, without spin–orbit coupling. The plasma frequency is Drude's, unscreened. All electrons are taken to have one mean free path λ, which isn't calculated. Correlations that make electrons heavier are left out.", "These are the figures of the magnetic order that is given, and can change much with that order."], "caution": "The crystal's structure or ground state is in some doubt; see the notes after the results.", "values": {"plasma_frequency_eV": 3.64, "rms_fermi_velocity_1e5_m_per_s": 3.91, "resistivity_times_mean_free_path_1e-16_ohm_m2": 15.5, "lowest_plasma_frequency_eV": 2.4, "highest_plasma_frequency_eV": 4.92, "resistivity_times_mean_free_path_along_best_axis_1e-16_ohm_m2": 9.13, "resistivity_times_mean_free_path_along_worst_axis_1e-16_ohm_m2": 35.7, "spin_polarisation_of_current_percent": 16}, "structure": {"cell": {"a": 3.575, "b": 4.111, "c": 10.563}, "sites": [["Sc", "1a", 0, 0, 0], ["Sc", "1b", 0, 0.5, 0.3025], ["Sc", "1c", 0.5, 0, 0.5019], ["Sc", "1d", 0.5, 0.5, 0.8005], ["Zn", "1a", 0, 0, 0.7249], ["Ga", "1b", 0, 0.5, 0.5766], ["Ga", "1c", 0.5, 0, 0.2273], ["Ga", "1d", 0.5, 0.5, 0.0759]], "relaxed_in": "r²SCAN", "starting_structure": "a calculated one from the Alexandria database"}, "ground_state": {"method": "r²SCAN", "program": "dft", "energy_above_hull_meV_per_atom": 44, "magnetic_order": "ferromagnetic", "kind_of_order_is_decided_in_this_method": false}, "notes_on_the_results": {"notes": ["The plasma frequency is 4.92 eV along a, 3.11 along b and 2.40 along c, with a root mean square of 3.64.", "The resistivity times λ is 9.13 × 10⁻¹⁶ Ω m² along a, 17.9 along b and 35.7 along c, with a harmonic mean of 15.5.", "The mean plasma frequency is 2.77 eV for the majority spin and 2.36 eV for the minority spin, which add in squares. In these sums the two spins have 0.37 and 0.27 states per eV and atom, with root-mean-square velocities of 3.92 and 3.89 × 10⁵ m/s. With one relaxation time, the current's spin polarisation is 16%, in favour of the majority spin.", "The remaining notes are on the crystal's structure and ground state.", "Another structure of this formula, one from Alexandria in space group R-3m, lies 13 meV per atom below the crystal.", "The magnetic order is undecided, since the lowest states are too close to rank with confidence. DFT often gives a metal weak moments that the real one lacks, so this one's may not be real."]}, "run_times": {"this_property": ["r²SCAN single point with band energies, 8 runs (8 atoms, 560 k-points, spin-polarised): from 26 s (bands at 90 k-points) to 84 s (bands at 576 k-points) on 16 vCPUs, summing to 5.6 min.", "BoltzTraP2, band interpolation and Boltzmann transport, 4 runs (8 atoms, 17 bands): from 5 s (90 irreducible k-points) to 17 s (1,540 irreducible k-points) on 4 vCPUs (AMD EPYC), summing to 35 s.", "Together these used 91 vCPU-minutes."]}}